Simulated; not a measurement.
{"formula": "K4GeSiSe6", "space_group": "P1", "property": "refractive index and optical absorption", "method": {"name": "r²SCAN+rVV10 by independent particles, moved to HSE06's gap, without excitons, local fields, phonons or spin–orbit coupling", "program": "dft", "known_error": "In our tests on 54 crystals with direct gaps over 1.2 eV, it missed the refractive index measured below the gap by 3% on average, while Abbe numbers were about a quarter too high, and absorption near the edge was often only half the measured."}, "notes": ["The onsets share the error of HSE06's gap. In our tests on 150 semiconductors to which it gave 1 to 4 eV, HSE06 missed the measured gap by 0.3 eV on average, and was up to about 1 eV too narrow in ionic ones.", "Coordinates of k are in the reciprocal axes of the conventional cell.", "The remaining notes are on the crystal's structure and ground state.", "The gap in r²SCAN+rVV10 is typically 20 to 30% too narrow, by our tests."], "values": {"refractive_index_at_long_wavelengths": 2.09, "electronic_permittivity": 4.35, "refractive_index_at_589_nm": 2.19, "refractive_index_at_589_nm_by_polarisation": {"at 15° from a": 2.1, "at 32° from b": 2.23, "at 31° from c": 2.23}, "birefringence_at_long_wavelengths": 0.116, "birefringence_at_589_nm": 0.133, "abbe_number": 13, "onset_of_direct_absorption_at_1_per_μm_eV": 2.99, "onset_above_band_gap_eV": 0.22, "onset_of_direct_absorption_at_10_per_μm_eV": 4.05, "direct_absorption_at_589_nm_per_μm": 0, "efficiency_of_an_ideal_solar_cell_0.5_μm_thick_by_direct_absorption_percent": 4.9}, "structure": {"cell": {"a": 6.819, "b": 7.346, "c": 8.466, "alpha": 74.27, "beta": 71.91, "gamma": 66.48}, "sites": [["K", "1a", 0, 0, 0], ["K", "1a", 0.1943, 0.403, 0.2429], ["K", "1a", 0.4533, 0.7396, 0.4342], ["K", "1a", 0.7467, 0.6573, 0.8069], ["Ge", "1a", 0.4615, 0.2578, 0.8069], ["Si", "1a", 0.737, 0.1409, 0.4359], ["Se", "1a", 0.2574, 0.5869, 0.8374], ["Se", "1a", 0.383, 0.1537, 0.589], ["Se", "1a", 0.4722, 0.0112, 0.0419], ["Se", "1a", 0.7269, 0.378, 0.207], ["Se", "1a", 0.8265, 0.2395, 0.6412], ["Se", "1a", 0.9377, 0.8239, 0.4034]], "relaxed_in": "r²SCAN+rVV10", "starting_structure": "a calculated one from the Open Quantum Materials Database"}, "ground_state": {"method": "r²SCAN+rVV10", "program": "dft", "energy_above_hull_meV_per_atom": 1, "magnetic_order": "none"}, "notes_on_the_results": {"notes": ["Every transition is moved up by 0.65 eV, which makes the least direct gap 2.87 eV, as in HSE06. The band gap in HSE06 is 2.77 eV, and without phonons nothing is absorbed between the two.", "The transition across r²SCAN+rVV10's least direct gap, at a point near k = (−0.03, 0.36, 0.07), is weak: its Kane energy 2|p|²/m is 0.08 eV, as a mean over polarisations. The first transition at that point whose mean Kane energy is 1 eV or more lies 2.31 eV higher.", "Some polarisation reaches 1 per μm at 2.88 eV, and at 3.06 eV all of them do, a spread of 0.19 eV. The first polarisation lies at 37° from a and the last nearly perpendicular to the ab plane, 88° apart. In between, the strongest absorption falls back to 1.9 per μm, at 2.98 eV.", "Up to 10 eV, the mean ε₂, smoothed by 0.1 eV, has peaks of 3.8 at 4.7 eV, 5.1 at 5.8 eV, 7.6 at 6.8 eV and 7.1 at 8.0 eV.", "Sunlight (AM1.5G) offers 3.3 mA/cm² above the band gap of 2.77 eV, of which a film 500 nm thick on a mirror, with no reflection at its front, absorbs 2.2 by direct transitions. With only the radiative loss of a perfect absorber with that gap, a film's efficiency would be 4.9%."]}, "run_times": {"this_property": ["HSE06 single point with band energies (12 atoms, 36 k-points, bands at 8 k-points): 26 s on 32 vCPUs (Intel Xeon).", "r²SCAN+rVV10 single point with independent-particle optics (12 atoms, 48 k-points, 139 bands, k·p interpolation between the k-points): 30 s on 16 vCPUs (AMD EPYC).", "r²SCAN+rVV10 single point with independent-particle optics (12 atoms, 48 k-points, 1 k-point for the optics, 24 empty bands): 29 s on 16 vCPUs (AMD EPYC).", "Together these used 30 vCPU-minutes."]}}